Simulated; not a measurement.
{"formula": "ICl", "space_group": "P2_1/c", "property": "a calculation that gave no result", "of": "relaxed structure and ground state", "method": {"name": "AM05", "program": "VASP 6.6.1", "in_general": "The crystal is relaxed with density functional theory in VASP, a plane-wave PAW code, using AM05, a GGA functional, with spin. DFT starts from a learned potential's guess (PET-MAD or PET-OMat) where that lies near the starting structure, and from the starting structure too where the guess goes far. A few collinear magnetic orders are tried wherever a moment survives, and the relaxation keeps the starting symmetry unless such an order lowers it. All this is at 0 K, for perfectly ordered crystals, without zero-point energy, spin–orbit coupling, a Hubbard U or long-range dispersion forces. VASP gives the energies, forces and stresses, and our own optimiser moves the atoms and the cell, with the stress corrected for the finite cutoff."}, "notes": ["Its times may leave out other runs that it had begun."], "structure": {"relaxed_in": null, "starting_structure": "a measured one from the Crystallography Open Database", "before_relaxation": {"space_group": "P2_1/c", "cell": {"a": 12.357, "b": 4.38, "c": 11.9, "beta": 117.45}, "sites": [["I", "4e", 0.179, 0.134, 0.091], ["I", "4e", 0.297, 0.632, 0.861], ["Cl", "4e", 0.084, 0.152, 0.378], ["Cl", "4e", 0.462, 0.642, 0.342]]}}, "notes_on_the_results": {"notes": ["The electrons did not reach self-consistency."]}, "run_times": {"this_calculation": ["VASP, AM05 single point, 2 runs (16 atoms, spin-polarised, light settings): 41 s (15 k-points) and 49 s (12 k-points) on 32 vCPUs (AMD EPYC).", "The learned potential PET-OMat, finite-difference Hessian to precondition DFT's relaxation, 6 runs (16 atoms): 8 to 15 s each on 4 vCPUs, summing to 67 s.", "VASP, AM05 relaxation, unconverged, 2 runs (16 atoms, 26 steps): 18 min (12 k-points) and 49 min (8 k-points) on 32 vCPUs.", "VASP, AM05 relaxation, with its SCF unconverged, 5 runs (16 atoms): from 11 min (4 k-points) to 2.1 h (9 k-points) on 32 vCPUs, summing to 3.7 h.", "VASP, check of an input that wasn't run, unfinished, 3 runs: 1 to 2 s each on 32 vCPUs, summing to 4 s.", "VASP, AM05 relaxation, 2 runs (16 atoms): 17 min (9 k-points, 12 steps) and 74 min (4 k-points, 13 steps) on 32 vCPUs (AMD EPYC).", "Together these used 205 vCPU-hours."]}}